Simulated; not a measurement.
{"formula": "La2Mo2O9", "space_group": "P1", "property": "orbital make-up of the electronic states", "method": {"name": "r²SCAN, with Löwdin's projections of the states", "program": "our DFT code", "known_error": "In our tests on 61 crystals, our DFT code and VASP agreed within 0.05 eV on a centre and 1 point on a share nine times in ten, but another choice of orbitals often changes a share by 10 to 60% of itself, and typically moves a centre by 0.1 eV, or by 0.3 for an early metal's d and 0.7 for a metal's p."}, "notes": ["Our DFT code projects the states on free atoms' orbitals, made orthogonal by Löwdin's method, and our own script averages over energy, so counts and shares are approximate.", "A shell's centre is the mean energy of the middle 80% of its filled states, over all its element's atoms, and its marks are the means around their 10% and 90% points. Its count includes its share of the bonds, so a formally empty shell has one too.", "What a shell has below the lowest energy that is counted, as in the 2s bands of N, O and F, is left out, so its count can be short.", "Energies are from the valence-band top, and states are counted down to −12 eV. A shell may have gaps between its marks, so its centre is a mean and needn't be a level. Weight in a distant band can pull a mark far out, and the centre too.", "The shares of the highest filled and the lowest empty state are means over any states that are degenerate with them. Those within 0.3 eV can differ, since a flatter band nearby can outweigh that state.", "The rest of the states lies in shells that aren't named, such as most elements' outer s, or in no orbital, as between the atoms. Most metals' empty p shells aren't projected on, so their neighbours' counts and shares take in part of that weight.", "The d shell of La is wide enough to take in part of the neighbours' states, so its weight in the filled states can be too high.", "The f shell of La is empty in the free atom, so its count is mixed in from other states, and its weight in the filled states depends much on the projection.", "r²SCAN puts the empty f levels of La too low, so their share of the lowest empty states can be too high.", "The remaining notes are on the crystal's structure and ground state.", "In a wide-gap oxide of Ti, V, Nb, Ta, Mo or W, the gap in r²SCAN is typically 0 to 15% below the measured edge of absorption, by our tests."], "caution": "The crystal's structure or ground state is in some doubt; see the notes after the results.", "structure": {"cell": {"a": 7.049, "b": 7.21, "c": 7.323, "alpha": 93.56, "beta": 90.48, "gamma": 88.6}, "sites": [["La", "1a", 0, 0, 0], ["La", "1a", 0.2243, 0.4189, 0.3032], ["La", "1a", 0.5139, 0.2349, 0.8321], ["La", "1a", 0.744, 0.7601, 0.5812], ["Mo", "1a", 0.0463, 0.4173, 0.7728], ["Mo", "1a", 0.1914, 0.9126, 0.4744], ["Mo", "1a", 0.5294, 0.7876, 0.0215], ["Mo", "1a", 0.7017, 0.2966, 0.3609], ["O", "1a", 0.0478, 0.0057, 0.6553], ["O", "1a", 0.1965, 0.3296, 0.9676], ["O", "1a", 0.212, 0.0704, 0.3015], ["O", "1a", 0.2578, 0.3506, 0.6272], ["O", "1a", 0.3657, 0.681, 0.1657], ["O", "1a", 0.3533, 0.9614, 0.9479], ["O", "1a", 0.4094, 0.8444, 0.5642], ["O", "1a", 0.5364, 0.256, 0.1753], ["O", "1a", 0.5798, 0.5974, 0.8576], ["O", "1a", 0.5673, 0.4993, 0.4459], ["O", "1a", 0.6667, 0.1195, 0.5116], ["O", "1a", 0.7178, 0.8383, 0.1839], ["O", "1a", 0.7033, 0.9432, 0.8522], ["O", "1a", 0.8563, 0.2843, 0.8597], ["O", "1a", 0.9132, 0.2711, 0.2247], ["O", "1a", 0.9069, 0.4335, 0.5476], ["O", "1a", 1.02, 0.6583, 0.8346], ["O", "1a", 1.0519, 0.7246, 0.3853]], "relaxed_in": "r²SCAN", "starting_structure": "a calculated one from the Materials Project"}, "values": {"filled_shells": {"La 5d": {"electrons_per_atom": 1.0, "centre_eV": -2.88, "lower_mark_eV": -4.8, "upper_mark_eV": -0.8}, "La 4f": {"electrons_per_atom": 0.2, "centre_eV": -1.78, "lower_mark_eV": -4.0, "upper_mark_eV": -0.4}, "Mo 4d": {"electrons_per_atom": 3.4, "centre_eV": -4.16, "lower_mark_eV": -5.0, "upper_mark_eV": -3.0}, "O 2p": {"electrons_per_atom": 4.7, "centre_eV": -2.24, "lower_mark_eV": -4.5, "upper_mark_eV": -0.6}}, "shares_within_0.3_eV_of_the_valence_band_top_percent": {"O 2p": 93, "La 5d": 2, "La 4f": 1, "Mo 4d": 1, "the rest": 3}, "shares_within_0.3_eV_of_the_conduction_band_bottom_percent": {"Mo 4d": 60, "O 2p": 28, "La 5d": 6, "La 4f": 3, "the rest": 4}, "shares_of_the_highest_filled_state_percent": {"O 2p": 94, "La 5d": 2, "La 4f": 1, "Mo 4d": 1, "the rest": 3}, "shares_of_the_lowest_empty_state_percent": {"Mo 4d": 63, "O 2p": 26, "La 5d": 6, "La 4f": 3, "the rest": 4}}, "ground_state": {"method": "r²SCAN", "program": "our DFT code", "energy_above_hull_meV_per_atom": 18, "magnetic_order": "none"}, "notes_on_the_results": {"notes": ["The remaining notes are on the crystal's structure and ground state.", "The crystal's relaxation moved far from the starting structure.", "Another structure of this formula, one built by analogy in space group P-1, lies 18 meV per atom below the crystal."]}, "run_times": {"this_property": ["Our DFT code, r²SCAN single point with density of states (26 atoms, 4×4×4 k-mesh, 8×8×8 k-mesh for the density of states): 2.1 min on 16 vCPUs (AMD EPYC)."]}}